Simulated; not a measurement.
{"formula": "Sn2GeF6", "space_group": "P-1", "property": "spin–orbit splittings at the band edges", "method": {"name": "r²SCAN with spin–orbit coupling", "program": "dft", "known_error": "In our tests on 11 semiconductors with no atom heavier than tellurium, r²SCAN's split-off energies were typically 5% under the measured ones (in Carrier and Wei, arXiv:cond-mat/0403409), while its gaps are usually too narrow, and its spin splittings have had only one test against measurement (Sakano et al., arXiv:1205.3005)."}, "notes": ["The bands, and so the gap, were made self-consistent with spin–orbit coupling, with no atom moved.", "The crystal has an inversion, which with time reversal keeps every level twofold, so no band's spins are split.", "Coordinates of k are in the reciprocal axes of the conventional cell.", "The remaining notes are on the crystal's structure and ground state.", "The gap of a halide in r²SCAN is typically 25 to 35% too narrow, by our tests."], "values": {"r²SCAN_gap_without_the_coupling_eV": 3.74, "r²SCAN_gap_with_the_coupling_eV": 3.72, "valence_top_at": "near k = (0.21, 0.21, −0.04)", "conduction_bottom_at": "zone-boundary point k = (0.5, 0.5, 0)", "valence_spin_splitting_meV": 0, "valence_spin_splitting_coefficient_α_eV_Å": 0, "conduction_spin_splitting_meV": 0, "conduction_spin_splitting_coefficient_α_eV_Å": 0}, "structure": {"cell": {"a": 6.992, "b": 7.176, "c": 7.226, "alpha": 86.64, "beta": 85.49, "gamma": 62.11}, "sites": [["Sn", "2i", 0.0809, 0.0355, 0.2592], ["Sn", "2i", 0.4148, 0.3654, 0.2692], ["Ge", "2i", 0.2606, 0.2751, 0.8008], ["F", "2i", 0.1266, 0.3499, 0.2736], ["F", "2i", 0.1751, 1.0119, 0.5245], ["F", "2i", 0.2286, 0.6901, 0.2856], ["F", "2i", 0.3252, 0.442, 0.9493], ["F", "2i", 0.3317, 0.3984, 0.5909], ["F", "2i", 0.4404, 0.9372, 0.1949]], "relaxed_in": "r²SCAN", "starting_structure": "a calculated one from the Alexandria database"}, "ground_state": {"method": "r²SCAN", "program": "dft", "energy_above_hull_meV_per_atom": 34, "magnetic_order": "none"}, "notes_on_the_results": {"notes": ["Without the coupling, neither edge is a threefold level that lies clear of the other bands, so no split-off energy is given."]}, "run_times": {"this_property": ["r²SCAN+SOC single point with band energies (18 atoms, 36 k-points, with a search for the band edges over many further k-points): 21 s on 16 vCPUs (AMD EPYC)."]}}